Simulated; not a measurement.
{"material": "amorphous Be₀.₆Sr₀.₄O₁ on monolayer MoTe₂", "family": "amorphous insulators on monolayer channels", "design": {"channel": "MoTe2", "host": "Be", "guest": "Sr", "share": 0.4, "nitrogen": 0}, "what": "band alignment of amorphous Be₀.₆Sr₀.₄O₁ and monolayer MoTe₂, as the mean of 16 stacks", "method": "A stack is periodic, with one perfect trigonal prismatic sheet of 12 formula units between the two faces of a film of the insulator. The film was melted and quenched alone by the learned potential PET-MAD, with every mass set to 25 u, and four hydrogens on each face, which extra anions balance (two H₂O in an oxide). Restraints kept it within 21 Å, the anions apart, and each hydrogen on an anion near its face. That potential, with D3's dispersion, laid the sheet on the film and set the stack's height. Then r²SCAN+rVV10 relaxed its atoms for up to about eight steps at Γ, and r²SCAN at one other k-point lined up the sheet and the film's middle by the potentials at their atoms. The insulator's edges are medians over 6 cells of the glass alone, which PET-MAD quenched and r²SCAN relaxed. They are from PBE0 with 1/ε∞ of exact exchange, in one snapshot of PET-MAD's zero-point and 300 K vibrations. The sheet is cut from the 2H crystal, as r²SCAN+rVV10 relaxes that. Its edges are the free sheet's in HSE06, each moved as spin–orbit coupling moves r²SCAN's. The code is our DFT code, but for the crystal, the spin–orbit shifts and the glass's ε∞, which are VASP's. The optical permittivity is from r²SCAN in VASP.", "check_against_measurements": {"summary": "This method failed its check, against 20 barriers for holes by photoemission on MoS₂ and WS₂ of one or more layers. A change of insulator was 1.31 eV off (root mean square), where 0.5 was allowed and predicting no change gives 1.28. The values were 1.0 eV off, and the worst, one each of TiO₂ and ZnO, 2.5 eV. Three changes of channel on silica were 0.95 eV off, against 0.57. Six conduction edges by internal photoemission were from 0.4 eV too low to 1.4 eV too high. These figures are from before hydrogen was tethered to the anions in the melt. The channel's gap, which the barrier for electrons subtracts, is unchecked, as are the density, the permittivity and the bonds.", "properties": {}}, "caveats": ["The barriers rest on the dipoles of the film's faces, which the potential and the assumed amount of hydrogen set, and the standard errors leave that out. The potential feels no long-range field, and nothing keeps a film unpolarised. So a stack's barriers are for the film's middle, between faces whose own can differ by 2 eV. An insulator that is grown on a sheet may meet it quite differently, and its screening of the sheet's gap isn't included.", "A stack has a gap if r²SCAN gives it over 0.3 eV at its one k-point. The others are averaged in, and the mean is unsound if they are the majority.", "By our own rule, a cell is partly crystallised if its cations' strongest Bragg peak is over half a perfect crystal's. Glassy ones have 0.15 to 0.4 of it, and some lie between.", "The hybrid's gaps of these glasses can miss those of real films by about 2 eV either way. Silica's is 9.9 eV against a measured 8.9 (Afanas'ev and Stesmans, 2000).", "The quick quench leaves defects in some films, such as molecules of water, or silicon with under four anions."], "percent_of_stacks_with_a_gap": 100.0, "channel_gap_ev": 1.373, "values": {"electron_barrier_ev": 3.3, "hole_barrier_ev": 1.53, "insulator_gap_ev": 6.203, "density_g_cm3": 3.636, "optical_permittivity": 2.914}, "standard_errors_of_sampling": {"electron_barrier_ev": 0.172, "hole_barrier_ev": 0.087, "insulator_gap_ev": 0.162, "density_g_cm3": 0.031, "optical_permittivity": 0.011}, "standard_deviation_between_stacks_ev": 0.302, "with_the_glass_edges_from": {"r2scan": {"electron_barrier_ev": 2.54, "hole_barrier_ev": -0.073}, "hse06": {"electron_barrier_ev": 2.803, "hole_barrier_ev": 0.711}, "dielectric_dependent_pbe0_at_rest": {"electron_barrier_ev": 3.397, "hole_barrier_ev": 1.675}}, "partly_crystallised_but_counted_with_the_rest": {"stacks": "0 of 16", "cells_of_the_glass": "0 of 6"}, "estimate_for_four_sheets": {"how": "No such stack was calculated. Four free sheets' edges are placed by the potentials at their outermost sheet's atoms, in the monolayer's line-up. They are from a 6×6 k-mesh, which can widen the gap by about 0.1 eV.", "electron_barrier_ev": 3.32, "hole_barrier_ev": 1.523, "channel_gap_ev": 1.36}, "definitions": "The barrier for holes is the channel's valence edge less the insulator's, and that for electrons is the insulator's conduction edge less the channel's. By our own rule, the glass's valence edge passes over one filled level for every 20 anions, which in oxides usually puts it 0.2 to 0.7 eV under the highest, and with nitrogen can put it further. Its conduction edge passes over up to as many empty levels that are spread over fewer than ten atoms.", "run_times": ["r²SCAN and HSE06 on the channel in our DFT code, 2 runs (3 to 12 atoms): 17 to 235 s each on 16 vCPUs (AMD EPYC, Intel Xeon).", "melt, quench and vibrations of the glass with PET-MAD, 6 runs (126 atoms): 2,627 to 2,854 s each on 4 vCPUs (AMD EPYC).", "r²SCAN relaxation of the glass in our DFT code, 6 runs (126 atoms): 88 to 241 s each on 16 vCPUs (AMD EPYC).", "levels of the glass in our DFT code, once with HSE06 and twice with dielectric-dependent PBE0, 6 runs (126 atoms): 231 to 379 s each on 16 vCPUs (AMD EPYC).", "melt and quench of the film with PET-MAD, 16 runs (182 atoms): 2,975 to 3,681 s each on 4 vCPUs (AMD EPYC).", "relaxation of the sheet on the film with PET-MAD and D3, 16 runs (218 atoms): 754 to 1,053 s each on 4 vCPUs (AMD EPYC).", "r²SCAN+rVV10 relaxation of the stack in our DFT code, 16 runs (218 atoms): 121 to 629 s each on 16 vCPUs (AMD EPYC, Intel Xeon)."]}